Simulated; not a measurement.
{"formula": "Sr2ScUO6", "space_group": "P2_1/c", "property": "refractive index and optical absorption", "method": {"name": "r²SCAN+U by independent particles, moved to HSE06's gap, without excitons, local fields, phonons or spin–orbit coupling", "program": "dft", "known_error": "We have no test on magnets, and in our tests on 54 other crystals with direct gaps over 1.2 eV, it missed the refractive index measured below the gap by 3% on average."}, "notes": ["In a magnet one shift for all transitions is crude, and those within an ion's own shell, which colour many such crystals, are missing. With uranium, spin–orbit coupling could lower the edge by anything from almost nothing to about 1.2 eV, and no value from this spectrum is corrected for that. If p, d or f levels of uranium form a band edge, spin–orbit coupling mixes them, which can brighten a weak or forbidden transition, though not one that parity forbids. r²SCAN+U misplaces the f levels of uranium, so the transitions from or to them are unreliable.", "Spin–orbit coupling, which is left out, splits a partly filled f shell, and may change the gap and this spectrum markedly.", "The onsets share the error of HSE06's gap. We have no test on such magnets, and in our tests on four magnetic dioxides of actinides HSE06 missed the measured gap by 0.3 eV on average.", "Coordinates of k are in the reciprocal axes of the conventional cell.", "The remaining notes are on the crystal's structure and ground state.", "The ground state's moments on uranium are the spins alone, without the orbital moments that spin–orbit coupling brings. The real moments on uranium, and their order, may be quite different, or they may vanish.", "In our tests on UO₂, CeO₂ and CeF₃, the gap in r²SCAN+U was about 1 to 3 eV too narrow (against the measured gaps in Chen and Kaltsoyannis, J. Phys. Chem. C 126, 11426, 2022; Lukens et al., Chemical Science, 2023; and Itoh et al., Journal of Luminescence, 2009).", "With spin–orbit coupling a gap in r²SCAN+U is usually too narrow, so it needn't be nearer the real one than the gap without.", "r²SCAN+U can choose the wrong magnetic order, or give one to a crystal that really has none."], "caution": "The crystal's structure or ground state is in some doubt; see the notes after the results.", "values": {"refractive_index_at_long_wavelengths": 1.98, "electronic_permittivity": 3.91, "refractive_index_at_589_nm": 2.02, "refractive_index_at_589_nm_by_polarisation": {"at 21° from c": 2.01, "along b": 2.01, "at 14° from a": 2.02}, "birefringence_at_long_wavelengths": 0.012, "birefringence_at_589_nm": 0.013, "abbe_number": 37, "onset_of_direct_absorption_at_1_per_μm_eV": 5.54, "onset_above_band_gap_eV": 1.64, "onset_of_direct_absorption_at_10_per_μm_eV": 5.68, "direct_absorption_at_589_nm_per_μm": 0, "efficiency_of_an_ideal_solar_cell_0.5_μm_thick_by_direct_absorption_percent": 0.0}, "structure": {"cell": {"a": 5.85, "b": 5.916, "c": 10.137, "beta": 125.09}, "sites": [["Sr", "4e", 0.2406, 0.0366, 0.7493], ["Sc", "2a", 0, 0, 0], ["U", "2d", 0.5, 0, 0.5], ["O", "4e", 0.165, 0.2122, 0.4567], ["O", "4e", 0.2423, 0.7094, 0.4552], ["O", "4e", 0.331, 0.0242, 0.2479]], "relaxed_in": "r²SCAN+U (U = 1 eV on uranium)", "starting_structure": "a calculated one from the Alexandria database"}, "ground_state": {"method": "r²SCAN+U", "program": "dft", "energy_above_hull_meV_per_atom": 0, "magnetic_order": "ferromagnetic", "kind_of_order_is_decided_in_this_method": false}, "notes_on_the_results": {"notes": ["Every transition is moved up by 1.26 eV, which makes the least direct gap 3.91 eV, as in HSE06. That is also its band gap, to within 0.02 eV.", "The transition across r²SCAN+U's least direct gap, at the zone-boundary point k = (0.5, 0, 0), is forbidden or nearly so: its Kane energy 2|p|²/m is under 0.01 eV. The first transition at that point whose mean Kane energy is 1 eV or more lies 2.00 eV higher.", "Direct absorption that is under 1 per μm, but can still matter in a thick piece, begins at the least direct gap of 3.91 eV.", "The polarisations' onsets lie close together: their spread, from where one reaches 1 per μm to where all do, is 0.02 eV.", "Up to 11 eV, the mean ε₂, smoothed by 0.1 eV, has peaks of 3.6 at 6.3 eV, 4.9 at 8.2 eV, 5.2 at 9.1 eV and 5.5 at 10.3 eV.", "The remaining notes are on the crystal's structure and ground state.", "The magnetic order is undecided, since the lowest states are too close to rank with confidence.", "The gap depends on the order: in r²SCAN+U and on the same k-points, another state, with opposed spins and no net moment, has a gap that is 0.12 eV wider."]}, "run_times": {"this_property": ["HSE06 single point with band energies, 2 runs (20 atoms, 24 k-points, bands at 4 k-points, spin-polarised): 3.3 to 9.8 min each on 16 vCPUs.", "PBEsol+U single point, 2 runs (20 atoms, 8 k-points, spin-polarised): 9 s each on 4 vCPUs (AMD EPYC).", "PBEsol+U search for the lowest filling of the orbitals (20 atoms, 8 k-points, spin-polarised, light settings): 81 s on 4 vCPUs (AMD EPYC).", "r²SCAN+U single point with independent-particle optics, 2 runs (20 atoms, 160 k-points, spin-polarised): 57 s (1 k-point for the optics, 86 empty bands) and 16 min (116 empty bands, k·p interpolation between the k-points) on 16 vCPUs (AMD EPYC).", "Together these used 8.1 vCPU-hours."]}}